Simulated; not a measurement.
{"formula": "NdNiAl", "space_group": "P-62m", "property": "surface energy and work function", "of": {"face": "(1 1 -2 0)", "terminations": ["2 Al, with 3 Ni at 0.79 Å beneath it as cut", "Al, with 2 Nd at 0.11 Å beneath it as cut"]}, "method": {"name": "r²SCAN on a slab", "program": "our DFT code", "known_error": "In our r²SCAN tests, work functions were 0.2 eV too low on average and up to 0.7 (37 faces of 16 crystals), and five elements' mean surface energies within 21% of measurement; compounds' are untested."}, "notes": ["The slab has no spin, so any moment that Ni would take up at the face is left out.", "The surface stress is rough: in our test on one face of a metal, it went from 0.8 to 1.9 N/m with the mesh and the thickness.", "The cut breaks 20.2 Nd–Al (3.21 to 3.27 Å), 10.1 Nd–Ni (2.92 to 2.95 Å), 8.1 Nd–Nd (3.64 Å) and 8.1 Ni–Al (2.79 Å) bonds per nm², for the two new faces together.", "The slab's two sides differ, so its energy and stress are their means, and any pair of numbers is in the order of the terminations.", "The slab is bare and stoichiometric. A learned potential (PET-OMat) chose its cut and starting positions, from which r²SCAN relaxed it, with its middle held. A reconstruction may have been missed, and no other thickness was tried.", "The remaining notes are on the crystal's structure and ground state.", "A real form can lie above another if it is made at high pressure or temperature. DFT can also misrank two forms, as r²SCAN puts rutile above anatase, and hcp Co above bcc.", "Nd is calculated as trivalent, with its 4f electrons held in the core, so their moment and levels are left out. Its PAW file is pslibrary's, regenerated with an added f projector that was set by agreement with VASP."], "caution": "The crystal's structure or ground state is in some doubt; see the notes after the results.", "structure": {"cell": {"a": 7.017, "c": 4.065}, "sites": [["Nd", "3f", 0.4202, 0, 0], ["Ni", "1a", 0, 0, 0], ["Ni", "2d", "1/3", "2/3", 0.5], ["Al", "3g", 0.7745, 0, 0.5]], "relaxed_in": "r²SCAN", "starting_structure": "a calculated one from the Materials Project", "slab": {"atoms": 27, "thickness_A": 10.5, "surface_cell": {"a": 4.06, "b": 12.15, "gamma": 90.0}}}, "values": {"mean_surface_energy_J_per_m2": 1.28, "work_function_eV": [4.02, 2.9], "mean_tensile_surface_stress_averaged_over_directions_N_per_m": 1.0, "outer_atoms_move_out_from_slab_middle_A": [{"Al": -0.2}, {"Al": -0.14}]}, "ground_state": {"method": "r²SCAN", "program": "our DFT code", "energy_above_hull_meV_per_atom": 7, "magnetic_order_without_4f_moments": "none"}, "notes_on_the_results": {"notes": ["The remaining notes are on the crystal's structure and ground state.", "The crystal lies 7 meV per atom above another structure of this formula, one built by analogy with a form of LaNiAl, in space group Pnma."]}, "run_times": {"this_property": ["The learned potential PET-OMat, first guess at the structure, which DFT may not use (9 atoms): 13 s on 4 vCPUs (AMD EPYC).", "The learned potential PET-OMat, screening and relaxations of candidate slabs, 3 runs (at most 112 atoms): from 24 s (1 face) to 3.5 min (11 faces) on 16 vCPUs, summing to 4.7 min.", "Our DFT code, r²SCAN relaxation in a fixed cell, 3 runs (27 atoms, cell with vacuum): from 26 s (27 k-points, 6 steps) to 55 s (54 k-points, 5 steps) on 16 vCPUs (AMD EPYC), summing to 1.9 min.", "Our DFT code, r²SCAN single point, 4 runs: from 31 s (9 atoms, 1,024 k-points) to 1.9 min (9 atoms, 1,232 k-points) on 4 vCPUs, summing to 5.5 min.", "Our DFT code, r²SCAN single point, 2 runs (27 atoms, cell with vacuum): 24 s (64 k-points) and 51 s (112 k-points) on 16 vCPUs (AMD EPYC).", "Together these used 2.5 vCPU-hours.", "These runs were for 3 cuts of its faces together."]}}